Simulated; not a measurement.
{"formula": "Zr5FeBi2", "space_group": "Pbam", "property": "Bader charges", "method": {"name": "r²SCAN, with Bader's analysis of the density", "program": "our DFT code", "known_error": "In our tests on over 100 crystals, our DFT code's and VASP's mean charges of an element differed by 0.01 e in the median, and by about 0.3 e at most, in perchlorates, where our DFT code's match a calculation with all the electrons."}, "notes": ["Sites are numbered by element in the order of the structure's list, and are given only where an element's atoms differ by 0.05 e or more.", "A Bader charge is not an oxidation state: in a salt it's usually smaller, and in an alloy it also counts how the atoms share the space.", "Our own script averages the atoms' charges, and gives any maximum of the density on a bond between two like atoms of a non-metal or metalloid to those atoms.", "Electrons between the atoms, as in an electride, count as an atom's unless the density has a maximum there.", "The values leave out spin–orbit coupling.", "The remaining notes are on the crystal's structure and ground state.", "r²SCAN puts the magnetic metals Cr, Fe and Co too low in energy beside many of their compounds, so one that has been made can seem unstable, most of all where that element is among its competing phases.", "r²SCAN can give a metal moments that are too large, or that the real one lacks, and can choose the wrong order."], "structure": {"cell": {"a": 7.38, "b": 11.731, "c": 4.178}, "sites": [["Zr", "2a", 0, 0, 0], ["Zr", "4g", 0.1324, 0.3142, 0], ["Zr", "4h", 0.1846, 0.5653, 0.5], ["Fe", "2c", 0, 0.5, 0], ["Bi", "4h", 0.0724, 0.8222, 0.5]], "relaxed_in": "r²SCAN", "starting_structure": "a calculated one from the Alexandria database"}, "values": {"mean_charges_e": {"Zr": 1.09, "Fe": -2.15, "Bi": -1.66}, "charges_of_unlike_sites_e": {"Zr1": 0.81, "Zr2": 1.19, "Zr3": 1.14}, "mean_basin_volumes_Å3": {"Zr": 18.1, "Fe": 24.0, "Bi": 33.2}}, "ground_state": {"method": "r²SCAN", "program": "our DFT code", "energy_above_hull_meV_per_atom": 90, "magnetic_order": "ferrimagnetic"}, "run_times": {"this_property": ["Our DFT code, r²SCAN single point with Bader charges (16 atoms, 240 k-points, spin-polarised): 12 min on 16 vCPUs (Intel Xeon)."]}}